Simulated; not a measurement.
{"formula": "Ca8MgCu2", "space_group": "C2/m", "property": "electric field gradients and quadrupole couplings", "method": {"name": "r²SCAN", "program": "dft", "known_error": "In our tests on 74 crystals, 83 quadrupole couplings of various elements lay typically 10% from the measured ones, and within 25% four times in five, though small ones can be far off."}, "notes": ["The gradients are for atoms at rest. Vzz is the tensor's principal value of largest size. A coupling is the size of eQVzz/h, for the isotope's tabulated quadrupole moment Q (Stone, IAEA, INDC(NDS)-0833, 2021). A site's number counts its element's sites in the structure's order."], "caution": "Some of these results are doubtful; see the notes after them.", "values": {"sites": {"Ca1": {"Vzz_1e21_V_per_m2": -2.07, "asymmetry": 0.93, "isotope": "43Ca", "quadrupole_coupling_size_MHz": 2.05, "highest_NQR_line_MHz": 0.398}, "Ca2": {"Vzz_1e21_V_per_m2": 1.74, "asymmetry": 0.44, "isotope": "43Ca", "quadrupole_coupling_size_MHz": 1.72, "highest_NQR_line_MHz": 0.361}, "Ca3": {"Vzz_1e21_V_per_m2": -1.44, "asymmetry": 0.94, "isotope": "43Ca", "quadrupole_coupling_size_MHz": 1.42, "highest_NQR_line_MHz": 0.276}, "Mg": {"Vzz_1e21_V_per_m2": -0.89, "asymmetry": 0.31, "isotope": "25Mg", "quadrupole_coupling_size_MHz": 4.3, "highest_NQR_line_MHz": 1.27}, "Cu": {"Vzz_1e21_V_per_m2": -0.57, "asymmetry": 0.92, "Vzz_axis": "at 70° to its shortest bond (to Ca)", "isotope": "63Cu", "quadrupole_coupling_size_MHz": 3.03, "highest_NQR_line_MHz": 1.71}}}, "structure": {"cell": {"a": 9.388, "b": 13.734, "c": 5.86, "beta": 104.09}, "sites": [["Ca", "4g", 0, 0.2483, 0], ["Ca", "4i", 0.3823, 0, 0.2], ["Ca", "8j", 0.1954, 0.1316, 0.5852], ["Mg", "2a", 0, 0, 0], ["Cu", "4h", 0, 0.3159, 0.5]], "relaxed_in": "r²SCAN", "starting_structure": "a calculated one from the Alexandria database"}, "ground_state": {"method": "r²SCAN", "program": "dft", "energy_above_hull_meV_per_atom": 67, "magnetic_order": "none"}, "notes_on_the_results": {"notes": ["At Cu, a coarser mesh of k-points changes the gradient by 5%.", "By Löwdin's projections, Cu's d orbitals hold 9.78 electrons, and dxy + dx²−y² − (dxz + dyz)/2 − dz² is 0.00, with z along the axis of Vzz. These counts move charge from anions to cations, so they compare only between sites with like neighbours, and to about 0.03 electron. A positive imbalance makes Vzz more positive, but uneven p orbitals, which aren't counted, often outweigh it.", "At Ca1, Ca2, Ca3 and Mg, a coarser mesh of k-points may change the gradient by up to a quarter, or by 0.04 × 10²¹ V/m² where it is small.", "Where the asymmetry is near 1, Vzz's sign and axis say little."]}, "run_times": {"this_property": ["r²SCAN single point with electric field gradients, 2 runs (11 atoms): 14 s (288 k-points) and 25 s (588 k-points) on 16 vCPUs (AMD EPYC).", "r²SCAN single point (11 atoms, 288 k-points): 24 s on 16 vCPUs (AMD EPYC).", "Together these used 17 vCPU-minutes."]}}